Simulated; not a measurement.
{"formula": "InGa7Sb8", "space_group": "F-43m", "property": "barrier to an ion's migration", "of": {"ion": "In", "charge": 3, "mechanism": "interstitial", "path": "the easiest"}, "method": {"name": "HSE06 in a supercell, on paths from nudged elastic bands in the learned potential PET-MAD", "program": "The DFT code, with UPET 0.3.1 and ASE 3.30 for the paths", "known_error": "In our tests on 21 barriers of charged defects in insulators, nearly all of them vacancies, HSE06 missed the measured one by 0.16 eV on average and was too low in 17, where r²SCAN missed by 0.13 eV; none of those had a charge of over 2, for which supercells err more."}, "notes": ["Those differ slightly, which adds to the error of any difference between the runs, and can by itself fail a check.", "The values leave out spin–orbit coupling.", "The remaining notes are on the crystal's structure and ground state.", "With spin–orbit coupling a gap in r²SCAN+rVV10 is usually too narrow, so it needn't be nearer the real one than the gap without."], "caution": "The crystal's structure or ground state is in some doubt; see the notes after the results.", "values": {"barrier_eV": null}, "structure": {"cell": {"a": 12.317}, "sites": [["In", "4a", 0, 0, 0], ["Ga", "4b", 0.5, 0.5, 0.5], ["Ga", "24g", 0.0002, 0.25, 0.25], ["Sb", "16e", 0.375, 0.375, 0.375], ["Sb", "16e", 0.8707, 0.8707, 0.8707]], "relaxed_in": "r²SCAN+rVV10", "starting_structure": "an ordered model of a disordered alloy, made by putting other elements into a structure from the Materials Project or the Crystallography Open Database and relaxing it with the learned potential PET-OMat"}, "ground_state": {"method": "r²SCAN+rVV10", "program": "dft", "energy_above_hull_meV_per_atom": 10, "magnetic_order": "none"}, "notes_on_the_results": {"notes": ["No barrier is given, since with the charge of In as a simple ion, the supercell of one of the interstitial's forms has no gap left in HSE06, so either that isn't its charge, a level is partly filled, or the supercell is too small.", "The search ran in the learned potential PET-MAD, in a supercell of 64 atoms that repeats every 12.3 Å, with the crystal's lattice held. The interstitial is made by adding In³⁺, against a uniform background charge. A real interstitial may take a lower charge than that. The lattice is r²SCAN+rVV10's, and HSE06's own could give another barrier. Nothing is added to HSE06 for the dispersion forces that the ground state's method has.", "As the potential relaxes it in this supercell, without DFT, the interstitial can rest in several forms. Form A is at (0.13, 0.13, 0.13), with 3 Ga at 2.81 Å and 1 In at 2.92 Å. Form B, which is 0.02 eV higher, is at (0.12, 0.12, 0.62), with 4 Ga at 2.83 Å and 6 Sb at 3.11 to 3.16 Å. Form C, which is 0.27 eV higher, is at (0.25, 0.00, 0.00), with 4 Sb at 2.86 Å, 5 Ga at 3.16 Å and 1 In at 3.17 Å. Form D, which is 0.35 eV higher, is at (0.25, 0.75, 0.75), with 4 Sb at 2.85 Å and 6 Ga at 3.16 Å. In HSE06, form A is the lowest, and form B is 0.03 eV higher.", "Energies are counted from the interstitial's lowest form, and the potential's values, in the same supercell, are in brackets. Those values, all of the potential's other figures below and the lengths of the hops come from structures that the potential relaxed and DFT didn't. The interstitial's hops calculated in HSE06 are one from form A to form C, of 2.66 Å along ⟨111⟩, with its saddle at 0.56 eV (1.01); one from form B to form C, of 2.66 Å along ⟨111⟩, at 0.62 eV (1.02).", "The potential's own energies, on structures that it relaxed and DFT didn't, give 1.02 eV in this supercell. DFT has no energy for the saddle that limits the path, so none of its figures counts as a value.", "In the supercell the potential has 1.02 eV for the saddle that limits its own easiest path, and on the same structures, with no atom moved, a second potential, PET-OMat, has 1.03 eV.", "The remaining notes are on the crystal's structure and ground state.", "In r²SCAN+rVV10, a gap as narrow as this crystal's is often half the real one, or less."]}, "run_times": {"this_property": ["HSE06 single point (16 atoms, 2×2×2 k-mesh): 14 s on 16 vCPUs (AMD EPYC).", "HSE06 single point (65 atoms, 4 k-points, charged cell): 78 s on 32 vCPUs (AMD EPYC).", "r²SCAN+rVV10 single point (16 atoms, 2×2×2 k-mesh): 8 s on 4 vCPUs (AMD EPYC).", "r²SCAN+rVV10 single point, 6 runs (65 atoms, 4 k-points, charged cell): 14 to 22 s each on 16 vCPUs, summing to 1.8 min.", "The learned potential PET-MAD, relaxations and nudged elastic bands for an interstitial's hops, then single points of the smaller cell in PET-OMat (65 atoms, at least 4 paths, minima and saddles relaxed again with 257 atoms): 77 s on 16 vCPUs (Intel Xeon).", "The learned potential PET-MAD, finite-difference Hessian to precondition DFT's steps, 4 runs (65 atoms): 58 to 69 s each on 4 vCPUs (AMD EPYC), summing to 4.1 min.", "HSE06 single point, 6 runs (65 atoms, 4 k-points, charged cell): from 14 min to 3.4 h (spin-polarised) on 32 vCPUs (AMD EPYC), summing to 4.8 h.", "Together these used 155 vCPU-hours."]}}